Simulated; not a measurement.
{"formula": "Ca8ZnCo3Si8O28", "space_group": "P-4", "property": "electric field gradients and quadrupole couplings", "method": {"name": "r²SCAN+U (U = 2.3 eV on Co)", "program": "dft", "known_error": "In our tests on 74 crystals, none a known magnet or with a U, 83 quadrupole couplings lay typically 10% from the measured ones, but small ones can be far off, and in four salts with nearly degenerate d orbitals Fe's Mössbauer splittings were mostly 1.6 to 3 times too large."}, "notes": ["The gradients are for atoms at rest. Vzz is the tensor's principal value of largest size. A coupling is the size of eQVzz/h, for the isotope's tabulated quadrupole moment Q (Stone, IAEA, INDC(NDS)-0833, 2021). A site's number counts its element's sites in the structure's order.", "The gradients are those of the magnetic state, whose order, uneven filling of the orbitals or slight distortion can give a site a gradient or an asymmetry that the structure's symmetry forbids. Where it makes a site's atoms differ, the largest is given. An NQR line leaves out the hyperfine field of that order, which would split it.", "The remaining notes are on the crystal's structure and ground state.", "In our tests on oxides, the gap in r²SCAN with a U missed measured ones by 0.5 eV on average, and was about as often too wide as too narrow.", "r²SCAN+U can choose the wrong magnetic order, or give one to a crystal that really has none."], "caution": "Some of these results are doubtful; see the notes after them.", "values": {"sites": {"Ca1": {"Vzz_1e21_V_per_m2": -2.89, "asymmetry": 0.45, "isotope": "43Ca", "quadrupole_coupling_size_MHz": 2.85, "highest_NQR_line_MHz": 0.597}, "Ca2": {"Vzz_1e21_V_per_m2": -2.79, "asymmetry": 0.51, "isotope": "43Ca", "quadrupole_coupling_size_MHz": 2.76, "highest_NQR_line_MHz": 0.575}, "Zn": {"Vzz_1e21_V_per_m2": 1.18, "asymmetry": 0.0, "isotope": "67Zn", "quadrupole_coupling_size_MHz": 3.48, "highest_NQR_line_MHz": 1.04}, "Co1": {"Vzz_1e21_V_per_m2": 0.95, "asymmetry": 0.0, "Vzz_axis": "along c", "isotope": "59Co", "quadrupole_coupling_size_MHz": 9.64, "highest_NQR_line_MHz": 2.07}, "Co2": {"Vzz_1e21_V_per_m2": 1.15, "asymmetry": 0.1, "Vzz_axis": "along c", "isotope": "59Co", "quadrupole_coupling_size_MHz": 11.7, "highest_NQR_line_MHz": 2.5}, "Si1": {"Vzz_1e21_V_per_m2": 3.74, "asymmetry": 0.89}, "Si2": {"Vzz_1e21_V_per_m2": 3.74, "asymmetry": 0.89}, "O1": {"Vzz_1e21_V_per_m2": 3.4, "asymmetry": 0.57, "isotope": "17O", "quadrupole_coupling_size_MHz": 2.1, "highest_NQR_line_MHz": 0.597}, "O2": {"Vzz_1e21_V_per_m2": 3.52, "asymmetry": 0.7, "isotope": "17O", "quadrupole_coupling_size_MHz": 2.18, "highest_NQR_line_MHz": 0.606}, "O3": {"Vzz_1e21_V_per_m2": 3.52, "asymmetry": 0.21, "isotope": "17O", "quadrupole_coupling_size_MHz": 2.18, "highest_NQR_line_MHz": 0.648}, "O4": {"Vzz_1e21_V_per_m2": 3.34, "asymmetry": 0.59, "isotope": "17O", "quadrupole_coupling_size_MHz": 2.07, "highest_NQR_line_MHz": 0.585}, "O5": {"Vzz_1e21_V_per_m2": 5.96, "asymmetry": 0.32, "isotope": "17O", "quadrupole_coupling_size_MHz": 3.69, "highest_NQR_line_MHz": 1.09}, "O6": {"Vzz_1e21_V_per_m2": 3.45, "asymmetry": 0.17, "isotope": "17O", "quadrupole_coupling_size_MHz": 2.14, "highest_NQR_line_MHz": 0.638}, "O7": {"Vzz_1e21_V_per_m2": 3.33, "asymmetry": 0.59, "isotope": "17O", "quadrupole_coupling_size_MHz": 2.06, "highest_NQR_line_MHz": 0.584}}}, "structure": {"cell": {"a": 11.067, "c": 5.001}, "sites": [["Ca", "4h", 0.0811, 0.2497, 0.4976], ["Ca", "4h", 0.2502, 0.5813, 0.5005], ["Zn", "1a", 0, 0, 0], ["Co", "1c", 0.5, 0.5, 0], ["Co", "2g", 0, 0.5, -0.0007], ["Si", "4h", 0.109, 0.7507, 0.0675], ["Si", "4h", 0.2499, 0.3907, 0.9297], ["O", "4h", 0.0518, 0.6347, 0.2223], ["O", "4h", 0.0515, 0.8668, 0.221], ["O", "4h", 0.1079, 0.75, 0.748], ["O", "4h", 0.1342, 0.4481, 0.7747], ["O", "4h", 0.2491, 0.2497, 0.8155], ["O", "4h", 0.25, 0.3931, 0.249], ["O", "4h", 0.3663, 0.4469, 0.7749]], "relaxed_in": "r²SCAN+U (U = 2.3 eV on Co)", "starting_structure": "a calculated one from the Materials Project"}, "ground_state": {"method": "r²SCAN+U", "program": "dft", "energy_above_hull_meV_per_atom": 13, "magnetic_order": "ferrimagnetic", "kind_of_order_is_decided_in_this_method": false}, "notes_on_the_results": {"notes": ["By Löwdin's projections, Co1's d orbitals hold 7.25 electrons, and dxy + dx²−y² − (dxz + dyz)/2 − dz² is +0.01, with z along the axis of Vzz; Co2's d orbitals hold 7.25 electrons, and dxy + dx²−y² − (dxz + dyz)/2 − dz² is +0.01, with z along the axis of Vzz. These counts move charge from anions to cations, so they compare only between sites with like neighbours, and to about 0.03 electron. A positive imbalance makes Vzz more positive, but uneven p orbitals, which aren't counted, often outweigh it.", "Where the asymmetry is near 1, Vzz's sign and axis say little.", "The remaining notes are on the crystal's structure and ground state.", "The magnetic order is undecided, since the lowest states are too close to rank with confidence.", "The electrons with a U may settle in several states, and this is the lowest that a search found in this cell."]}, "run_times": {"this_property": ["r²SCAN+U single point with electric field gradients (48 atoms, 72 k-points, spin-polarised): 87 s on 16 vCPUs (AMD EPYC).", "r²SCAN+U single point (48 atoms, 72 k-points, spin-polarised): 3.6 min on 16 vCPUs (Intel Xeon).", "Together these used 81 vCPU-minutes."]}}